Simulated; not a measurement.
{"formula": "SrAg2RhF8", "space_group": "P2/m", "property": "magnetic ordering temperature, exchange couplings and magnons", "method": {"name": "r²SCAN linear response, with a classical Monte Carlo", "program": "The DFT code and UppASD 6.0.2"}, "notes": ["These values belong to the calculated collinear order, which may well not be the real one, and another order would have others.", "The spins are turned slightly, with all the electrons free to relax, and the energy is mapped on E = −Σ J e·e over pairs of unit vectors, so a positive J favours parallel spins.", "The Curie–Weiss temperature is much rougher than an ordering temperature, and can have the wrong sign where couplings compete.", "A coupling's neighbours are the number of such pairs that an atom of its first site has, on average.", "The remaining notes are on the crystal's structure and ground state.", "Without a U, r²SCAN can turn an insulating oxide or halide with moments into a metal.", "r²SCAN can give a metal moments that are too large, or that the real one lacks, and can choose the wrong order."], "caution": "Some of these results are doubtful; see the notes after them.", "values": {"curie_temperature_K": 88, "mean_field_temperature_K": 122, "curie_weiss_temperature_K": 122, "model_keeps_the_order": true, "magnon_bandwidth_meV": 109, "spin_wave_stiffness_meV_Å2": 321, "exchange_stiffness_pJ_per_m": 0.75, "mean_spins_with_what_they_induce_μB": {"Rh": 1.0}, "chief_couplings": [{"pair": "Rh–Rh", "distance_Å": 4.33, "neighbours": 2, "J_meV": 7.06}, {"pair": "Rh–Rh", "distance_Å": 5.44, "neighbours": 2, "J_meV": 0.83}, {"pair": "Rh–Rh", "distance_Å": 6.53, "neighbours": 2, "J_meV": 4.29}, {"pair": "Rh–Rh", "distance_Å": 7.3, "neighbours": 2, "J_meV": 2.41}, {"pair": "Rh–Rh", "distance_Å": 9.65, "neighbours": 2, "J_meV": -0.55}, {"pair": "Rh–Rh", "distance_Å": 9.79, "neighbours": 4, "J_meV": 1.01}]}, "structure": {"cell": {"a": 4.327, "b": 7.298, "c": 5.44, "beta": 96.98}, "sites": [["Ag", "2i", 0, 0.2566, 0], ["Sr", "1g", 0.5, 0, 0.5], ["Rh", "1h", 0.5, 0.5, 0.5], ["F", "2m", -0.0051, 0, 0.2472], ["F", "2n", 0.1096, 0.5, 0.281], ["F", "4o", 0.4109, 0.2957, 0.7183]], "relaxed_in": "r²SCAN", "starting_structure": "a calculated one from the Alexandria database"}, "ground_state": {"method": "r²SCAN", "program": "dft", "energy_above_hull_meV_per_atom": 34, "magnetic_order": "ferromagnetic"}, "notes_on_the_results": {"notes": ["An oxide or a halide without a gap is often a false metal, whose couplings can be far from the real crystal's.", "In this calculation it is a metal. The moment on Ag (0.20 μB) counts as induced, and not as a spin. Induced moments are by Hirshfeld's partitioning.", "All of one atom's couplings add up to: Rh +31.5 meV. The model fades them out between 12 and 24 Å, and each sum is of the faded ones, though the chief couplings are given whole.", "In the model this order is stable against every small turn, so no spiral, canting or other order lies lower.", "Moments this small change their size as they turn, which the model leaves out, so the temperatures may be wrong by a factor of two or more.", "The magnons are from linear spin-wave theory without anisotropy. Their stiffness is the geometric mean of three principal values that run from 190 to 470 meV Å². The higher magnons would be broadened by the electrons' spin flips. The model holds these small moments at a fixed size, so its magnons may be far off.", "The response is on a k-mesh of 576 points, with a smearing of 0.1 eV.", "A metal's distant couplings converge slowly. In our test on 142 metals of up to 16 atoms, by the force theorem, a k-mesh 1.5 times as fine, with the couplings faded out by 36 Å, changed the mean-field temperature by a median 1%. It changed those stiffnesses and magnon speeds that we would give as values by a median 3%, and one in ten by over 14%, and it reversed the order's stability against small turns in 9 of the metals.", "The remaining notes are on the crystal's structure and ground state.", "The ground state's Fermi level lies about 0.3 eV below a gap of about 2.0 eV, with 1 hole between them for every 12 atoms."]}, "run_times": {"this_property": ["r²SCAN single point (12 atoms, 80 k-points, spin-polarised, light settings): 18 s on 4 vCPUs (AMD EPYC).", "r²SCAN single point with exchange couplings (12 atoms, 576 k-points, spin-polarised): 7.9 min on 8 vCPUs (Intel Xeon).", "UppASD, classical Heisenberg Monte Carlo temperature scan with the model's ground state and spin waves (1 spin and 174 couplings per cell, supercells of some thousands of spins): 2.8 min on 2 vCPUs (AMD EPYC).", "Together these used 70 vCPU-minutes."]}}